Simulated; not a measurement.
{"formula": "Rb2ZrCl8", "space_group": "C2/m", "property": "electric field gradients and quadrupole couplings", "method": {"name": "r²SCAN+rVV10", "program": "dft", "known_error": "In our tests on 74 crystals, 83 quadrupole couplings of various elements lay typically 10% from the measured ones, and within 25% four times in five, though small ones can be far off."}, "notes": ["The gradients are for atoms at rest. Vzz is the tensor's principal value of largest size. A coupling is the size of eQVzz/h, for the isotope's tabulated quadrupole moment Q (Stone, IAEA, INDC(NDS)-0833, 2021). A site's number counts its element's sites in the structure's order.", "The remaining notes are on the crystal's structure and ground state.", "The gap of a halide in r²SCAN+rVV10 is typically 25 to 35% too narrow, by our tests."], "caution": "The crystal's structure or ground state is in some doubt; see the notes after the results.", "structure": {"cell": {"a": 10.531, "b": 8.873, "c": 8.08, "beta": 113.04}, "sites": [["Rb", "4i", 0.2361, 0, 0.6227], ["Zr", "2a", 0, 0, 0], ["Cl", "4i", 0.2383, 0, 0.0141], ["Cl", "4i", 0.4234, 0, 0.3721], ["Cl", "8j", 0.0641, 0.1925, 0.242]], "relaxed_in": "r²SCAN+rVV10", "starting_structure": "a calculated one from the Alexandria database"}, "values": {"sites": {"Rb": {"Vzz_1e21_V_per_m2": -3.82, "asymmetry": 0.57, "isotope": "87Rb", "quadrupole_coupling_size_MHz": 12.3, "highest_NQR_line_MHz": 6.49}, "Zr": {"Vzz_1e21_V_per_m2": 2.0, "asymmetry": 0.34, "isotope": "91Zr", "quadrupole_coupling_size_MHz": 8.49, "highest_NQR_line_MHz": 2.49}, "Cl1": {"Vzz_1e21_V_per_m2": -5.66, "asymmetry": 0.73, "Vzz_axis": "along b", "isotope": "35Cl", "quadrupole_coupling_size_MHz": 11.2, "highest_NQR_line_MHz": 6.08}, "Cl2": {"Vzz_1e21_V_per_m2": 51.3, "asymmetry": 0.06, "Vzz_axis": "towards a neighbouring Cl", "isotope": "35Cl", "quadrupole_coupling_size_MHz": 101, "highest_NQR_line_MHz": 50.7}, "Cl3": {"Vzz_1e21_V_per_m2": 6.05, "asymmetry": 0.29, "Vzz_axis": "towards a neighbouring Zr", "isotope": "35Cl", "quadrupole_coupling_size_MHz": 12.0, "highest_NQR_line_MHz": 6.06}}}, "ground_state": {"method": "r²SCAN+rVV10", "program": "dft", "energy_above_hull_meV_per_atom": 70, "magnetic_order": "none"}, "notes_on_the_results": {"notes": ["By Löwdin's projections, Cl1's p orbital along the axis of Vzz holds 1.89 electrons, and the two across it 1.79 each on average; Cl2's p orbital along the axis of Vzz holds 1.12 electrons, and the two across it 1.98 each on average; Cl3's p orbital along the axis of Vzz holds 1.77 electrons, and the two across it 1.89 each on average. These counts move charge from anions to cations, so they compare only between sites with like neighbours, and to about 0.03 electron. In our tests such counts followed large changes of a gradient, but not always those of about 10%.", "The remaining notes are on the crystal's structure and ground state.", "The crystal's relaxation moved far from the starting structure."]}, "run_times": {"this_property": ["r²SCAN+rVV10 single point with electric field gradients (11 atoms, 120 k-points): 7 s on 16 vCPUs (Intel Xeon).", "r²SCAN+rVV10 single point (11 atoms, 120 k-points): 6 s on 16 vCPUs (AMD EPYC).", "Together these used 3.5 vCPU-minutes."]}}